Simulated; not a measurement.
{"formula": "Cu4AuSb", "space_group": "F-43m", "property": "band gap", "method": {"name": "HSE06, without phonons or spin–orbit coupling, but for the values that name the coupling", "program": "dft", "known_error": "In our tests HSE06 closed several narrow gaps, of up to 0.3 eV, and an optical one of 0.75 eV. A zero can also be false where the real crystal has a lower symmetry."}, "structure": {"cell": {"a": 7.01}, "sites": [["Cu", "16e", 0.6253, 0.6253, 0.6253], ["Au", "4a", 0, 0, 0], ["Sb", "4c", 0.25, 0.25, 0.25]], "relaxed_in": "r²SCAN", "starting_structure": "a calculated one from the Alexandria database"}, "values": {"band_gap_eV": 0.0, "band_gap_with_spin_orbit_eV": 0.0}, "ground_state": {"method": "r²SCAN", "program": "dft", "energy_above_hull_meV_per_atom": 108, "band_gap_eV": 0.0, "band_gap_with_spin_orbit_eV": 0.0, "magnetic_order": "none"}, "notes_on_the_results": {"notes": ["When HSE06 is made self-consistent with spin–orbit coupling, there is still no gap."]}, "run_times": {"this_property": ["HSE06 single point with band energies (6 atoms, 6×6×6 k-mesh, bands at 5 k-points): 21 s on 16 vCPUs (AMD EPYC).", "r²SCAN+SOC single point with band energies (6 atoms, 7×7×7 k-mesh, with a search for the band edges over many further k-points): 7 s on 16 vCPUs (AMD EPYC).", "HSE06+SOC single point with band energies (6 atoms, 6×6×6 k-mesh, bands at 2 k-points): 2.0 min on 16 vCPUs (AMD EPYC).", "Together these used 40 vCPU-minutes."]}}